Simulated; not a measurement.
{"formula": "Ho2CuGe6", "space_group": "Amm2", "property": "plasma frequency and Fermi velocity", "method": {"name": "r²SCAN", "program": "Our DFT code and BoltzTraP2 26.3.1", "known_error": "In our tests on 28 metals, its plasma frequencies missed the measured ones by 13% in the median and were mostly too high, most of all in the magnets Fe and FeSn, at 1.7 and 2.6 times the measured."}, "notes": ["BoltzTraP2 interpolated the bands from 1488 irreducible k-points. The sums over the Fermi surface are at 300 K, without spin–orbit coupling. The plasma frequency is Drude's, unscreened. All electrons are taken to have one mean free path λ, which isn't calculated. Correlations that make electrons heavier are left out.", "The remaining notes are on the crystal's structure and ground state.", "Ho is calculated as trivalent, with its 4f electrons held in the core, so their moment and levels are left out. Its PAW file is pslibrary's, regenerated with an added f projector that was set by agreement with VASP."], "values": {"plasma_frequency_eV": 3.92, "rms_fermi_velocity_1e5_m_per_s": 7.3, "resistivity_times_mean_free_path_1e-16_ohm_m2": 25.5, "lowest_plasma_frequency_eV": 2.93, "highest_plasma_frequency_eV": 4.46, "resistivity_times_mean_free_path_along_best_axis_1e-16_ohm_m2": 21.5, "resistivity_times_mean_free_path_along_worst_axis_1e-16_ohm_m2": 36.6}, "structure": {"cell": {"a": 4.061, "b": 3.996, "c": 21.221}, "sites": [["Ho", "2a", 0, 0, 0], ["Ho", "2a", 0, 0, 0.3343], ["Cu", "2b", 0.5, 0, 0.5553], ["Ge", "2a", 0, 0, 0.6152], ["Ge", "2a", 0, 0, 0.731], ["Ge", "2b", 0.5, 0, 0.1157], ["Ge", "2b", 0.5, 0, 0.232], ["Ge", "2b", 0.5, 0, 0.4469], ["Ge", "2b", 0.5, 0, 0.8753]], "relaxed_in": "r²SCAN", "starting_structure": "a calculated one from the Materials Project"}, "ground_state": {"method": "r²SCAN", "program": "our DFT code", "energy_above_hull_meV_per_atom": 64, "magnetic_order_without_4f_moments": "none"}, "notes_on_the_results": {"notes": ["The plasma frequency is 4.46 eV along b, 4.20 along a and 2.93 along c, with a root mean square of 3.92. On their own k-mesh, these sums have 0.21 states per eV and atom at the Fermi level.", "The resistivity times λ is 21.5 × 10⁻¹⁶ Ω m² along b, 22.9 along a and 36.6 along c, with a harmonic mean of 25.5."]}, "run_times": {"this_property": ["Our DFT code, r²SCAN single point with band energies, 7 runs (9 atoms, 320 k-points): from 11 s (bands at 96 k-points) to 55 s (bands at 1,488 k-points) on 16 vCPUs (AMD EPYC), summing to 3.0 min.", "BoltzTraP2, band interpolation and Boltzmann transport, 4 runs (9 atoms, 4 bands): from 4 s (96 irreducible k-points) to 14 s (1,488 irreducible k-points) on 4 vCPUs (AMD EPYC), summing to 30 s.", "Together these used 51 vCPU-minutes."]}}